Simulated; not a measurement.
{"formula": "Cs2AcBiSe4", "space_group": "P2/m", "property": "Bader charges", "method": {"name": "r²SCAN+rVV10, with Bader's analysis of the density", "program": "our DFT code", "known_error": "In our tests on over 100 crystals, our DFT code's and VASP's mean charges of an element differed by 0.01 e in the median, and by about 0.3 e at most, in perchlorates, where our DFT code's match a calculation with all the electrons."}, "notes": ["Sites are numbered by element in the order of the structure's list, and are given only where an element's atoms differ by 0.05 e or more.", "A Bader charge is not an oxidation state: in a salt it's usually smaller, and in an alloy it also counts how the atoms share the space.", "Our own script averages the atoms' charges, and gives any maximum of the density on a bond between two like atoms of a non-metal or metalloid to those atoms.", "The values leave out spin–orbit coupling.", "The remaining notes are on the crystal's structure and ground state.", "Without spin–orbit coupling, the gap in r²SCAN+rVV10 of a compound of Pb, Bi or Po can be far wider than the real one, as it is in PbTe and Bi₂Te₃.", "With spin–orbit coupling a gap in r²SCAN+rVV10 is usually too narrow, so it needn't be nearer the real one than the gap without."], "structure": {"cell": {"a": 7.698, "b": 4.462, "c": 8.745, "beta": 107.14}, "sites": [["Cs", "1a", 0, 0, 0], ["Cs", "1e", 0.5, 0.5, 0], ["Bi", "1f", 0, 0.5, 0.5], ["Ac", "1g", 0.5, 0, 0.5], ["Se", "2m", 0.2212, 0, 0.6947], ["Se", "2n", 0.2563, 0.5, 0.3011]], "relaxed_in": "r²SCAN+rVV10", "starting_structure": "a calculated one from the Alexandria database"}, "values": {"mean_charges_e": {"Cs": 0.77, "Bi": 1.19, "Ac": 2.0, "Se": -1.18}, "charges_of_unlike_sites_e": {"Se1": -1.12, "Se2": -1.25}, "mean_basin_volumes_Å3": {"Cs": 39.1, "Bi": 25.1, "Ac": 26.0, "Se": 39.4}}, "ground_state": {"method": "r²SCAN+rVV10", "program": "our DFT code", "energy_above_hull_meV_per_atom": 11, "magnetic_order": "none"}, "run_times": {"this_property": ["Our DFT code, r²SCAN+rVV10 single point with Bader charges (8 atoms, 140 k-points): 46 s on 4 vCPUs (Intel Xeon)."]}}